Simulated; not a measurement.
{"formula": "C8H18N2O9", "space_group": "P2/c", "property": "effective masses", "method": {"name": "r²SCAN+rVV10 without spin–orbit coupling or phonons, as the bare bands' conductivity masses, averaged over each edge's carriers at 300 K", "program": "The DFT code and BoltzTraP2 26.3.1"}, "notes": ["A carrier's mass is the harmonic mean over directions.", "The distance to the next band is the least at one k-point, among the states within 0.1 eV of the edge.", "A density-of-states mass gives the effective density of states at 300 K, and can lie under the conductivity mass where a band isn't parabolic.", "Values are capped at 50 mₑ. A heavier mass is only rough, and the interpolation's noise can make it far too light.", "Coordinates of k are in the reciprocal axes of the conventional cell.", "The remaining notes are on the crystal's structure and ground state.", "In a crystal of molecules, the gap in r²SCAN+rVV10 was typically 35 to 45% narrower than by G₀W₀ in our tests."], "values": {"electron_mass_mₑ": 4.9, "electron_masses_by_direction_mₑ": {"along c": 2.0, "along b": 16, "normal to the bc plane": 22}, "electron_density_of_states_mass_mₑ": 6.0, "effective_density_of_conduction_states_at_300_K_per_cm3": 3.7e+20, "conduction_bottom_at": "near k = (0, 0.11, 0)", "distance_to_the_next_conduction_band_eV": 0.04, "hole_mass_mₑ": 32, "hole_masses_by_direction_mₑ": {"along b": 21, "at 14° from c": 33, "at 14° from the normal to the bc plane": "over 50"}, "hole_density_of_states_mass_mₑ": 18, "effective_density_of_valence_states_at_300_K_per_cm3": 2e+21, "valence_top_at": "near k = (0, 0.11, 0)", "distance_to_the_next_valence_band_eV": 0.0}, "structure": {"cell": {"a": 7.764, "b": 8.768, "c": 10.286, "beta": 121.2}, "sites": [["C", "4g", 0.2038, 0.0479, 0.1818], ["C", "4g", 0.2413, 0.2033, 0.1371], ["C", "4g", 0.2564, 0.0916, 0.6204], ["C", "4g", 0.4666, 0.4583, 0.5477], ["H", "4g", 0.0732, 0.292, 0.718], ["H", "4g", 0.0464, 0.0414, 0.1509], ["H", "4g", 0.1608, 0.485, 0.906], ["H", "4g", 0.2088, 0.3553, 0.5176], ["H", "4g", 0.2243, 0.3545, 0.3606], ["H", "4g", 0.2907, 0.0419, 0.3061], ["H", "4g", 0.3587, 0.0916, 0.0457], ["H", "4g", 0.4496, 0.3526, 0.906], ["H", "4g", 0.5143, 0.4696, 0.3597], ["O", "2e", 0, 0.6416, 0.25], ["O", "4g", 0.1878, 0.3207, 0.1707], ["O", "4g", 0.2029, 0.2193, 0.6413], ["O", "4g", 0.3365, 0.2063, 0.0628], ["O", "4g", 0.3493, 0.072, 0.5502], ["N", "4g", 0.2505, 0.419, 0.453]], "relaxed_in": "r²SCAN+rVV10", "starting_structure": "a measured one from the Crystallography Open Database"}, "ground_state": {"method": "r²SCAN+rVV10", "program": "dft", "energy_above_hull_meV_per_atom": 99, "magnetic_order": "none"}, "notes_on_the_results": {"notes": ["Holes, whose edge lies at a point near k = (0, 0.11, 0): 20.6 mₑ along b, 33.4 at 14° from c and 63 at 14° from the normal to the bc plane, with a harmonic mean of 31.8. Their density-of-states mass, with all bands and valleys, is 18.4 mₑ. At the edge's own wavevector, the next band lies 0.04 eV lower. Among the states within 0.1 eV of the edge, that vertical distance falls to zero.", "The remaining notes are on the crystal's structure and ground state.", "Its volume ends 7% smaller than in the measured structure from which it began. The calculation leaves out thermal and zero-point expansion."], "on_the_method": {"known_error": "We have no test on crystals of molecules or on bands as narrow as its electrons' and holes', whose masses depend strongly on the functional, and whose real carriers often hop as small polarons."}}, "run_times": {"this_property": ["r²SCAN+rVV10 single point with band energies, 6 runs (74 atoms, 16 k-points): from 9 s (bands at 32 k-points) to 93 s (bands at 320 k-points) on 16 vCPUs, summing to 4.5 min.", "BoltzTraP2, band interpolation and Boltzmann transport (74 atoms, 12 bands, 472 irreducible k-points): 5 s on 4 vCPUs (AMD EPYC).", "Together these used 72 vCPU-minutes."]}}